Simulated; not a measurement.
{"formula": "Pd2AuBi2", "space_group": "P4/mbm", "property": "orbital make-up of the electronic states", "method": {"name": "r²SCAN, with Löwdin's projections of the states", "program": "our DFT code", "known_error": "In our tests on 61 crystals, our DFT code and VASP agreed within 0.05 eV on a centre and 1 point on a share nine times in ten, but another choice of orbitals often changes a share by 10 to 60% of itself, and typically moves a centre by 0.1 eV, or by 0.3 for an early metal's d and 0.7 for a metal's p."}, "notes": ["Our DFT code projects the states on free atoms' orbitals, made orthogonal by Löwdin's method, and our own script averages over energy, so counts and shares are approximate.", "A shell's centre is the mean energy of the middle 80% of its filled states, over all its element's atoms, and its marks are the means around their 10% and 90% points. Its count includes its share of the bonds, so a formally empty shell has one too.", "Energies are from the Fermi level, and states are counted down to −12 eV, or −17 for Bi 6s and Bi 6p. A shell may have gaps between its marks, so its centre is a mean and needn't be a level. Weight in a distant band can pull a mark far out, and the centre too.", "Densities of states are of both spins, and are converged to about 5%, except beside narrow peaks and in dips. Those at the Fermi level are averaged over about 0.1 eV, so beside a steep edge they take in its tail.", "The rest of the states lies in shells that aren't named, such as most elements' outer s, or in no orbital, as between the atoms. Most metals' empty p shells aren't projected on, so their neighbours' counts and shares take in part of that weight.", "These states are calculated without spin–orbit coupling, which would split Au 5d and Bi 6p."], "values": {"filled_shells": {"Pd 4d": {"electrons_per_atom": 9.4, "centre_eV": -3.03, "lower_mark_eV": -4.9, "upper_mark_eV": -1.5}, "Au 5d": {"electrons_per_atom": 9.8, "centre_eV": -4.06, "lower_mark_eV": -5.2, "upper_mark_eV": -2.5}, "Bi 6s": {"electrons_per_atom": 1.9, "centre_eV": -10.89, "lower_mark_eV": -12.4, "upper_mark_eV": -3.1}, "Bi 6p": {"electrons_per_atom": 3.1, "centre_eV": -3.59, "lower_mark_eV": -5.9, "upper_mark_eV": -0.7}}, "states_at_the_fermi_level_per_eV_per_atom": 0.33, "mean_states_per_eV_per_atom_in_ranges_from_the_fermi_level": {"−1.5 to 0 eV": 0.53, "−0.3 to 0 eV": 0.35, "0 to 0.3 eV": 0.35, "0 to 1.5 eV": 0.37}, "shares_at_the_fermi_level_percent": {"Bi 6p": 53, "Pd 4d": 26, "Bi 6s": 5, "Au 5d": 3, "the rest": 13}, "states_at_the_fermi_level_per_eV_per_atom_of_its_element": {"Pd 4d": 0.21, "Au 5d": 0.046, "Bi 6s": 0.043, "Bi 6p": 0.43}}, "structure": {"cell": {"a": 7.376, "c": 3.866}, "sites": [["Pd", "4g", 0.1373, 0.6373, 0], ["Au", "2a", 0, 0, 0], ["Bi", "4h", 0.3357, 0.8357, 0.5]], "relaxed_in": "r²SCAN", "starting_structure": "a calculated one from the Alexandria database"}, "ground_state": {"method": "r²SCAN", "program": "our DFT code", "energy_above_hull_meV_per_atom": 92, "magnetic_order": "none"}, "notes_on_the_results": {"notes": ["Within 1.5 eV of the Fermi level the density of states, per eV and atom and averaged over about 0.1 eV, is highest (0.92) at −1.40 eV. Within 1.5 eV of the Fermi level it is lowest (0.30) at +0.05 eV.", "The remaining notes are on the crystal's structure and ground state.", "Spin–orbit coupling takes the ground state's density of states at the Fermi level from 0.33 to 0.43 per eV per atom."]}, "run_times": {"this_property": ["Our DFT code, r²SCAN single point with density of states (10 atoms, 225 k-points, 1,377-point k-mesh for the density of states): 18 s on 16 vCPUs (Intel Xeon)."]}}